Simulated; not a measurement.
{"material": "HfO2 with uncompensated vacancies on 3.12% of the O sites, as a (111) film at -2% biaxial strain", "series": ["HfO2 with n uncompensated anion vacancies, in a cell of 32 formula units, as a (111) film at -2% strain: the number n changes", "Fluorite oxides with 2 uncompensated anion vacancies, in a cell of 32 formula units, as a (111) film at -2% strain: the host changes", "HfO2 with 2 uncompensated anion vacancies, in a cell of 32 formula units, as a (111) film: the strain changes"], "method": "Plane-wave PAW DFT in our DFT code, with static nuclei, in a neutral periodic cell of 32 formula units, Hf32O62. Structures were searched with the learned potential PET-MAD, which also proposed the steps, and relaxed on r²SCAN+rVV10's forces at the k-point (¼, ¼, ¼). Values in r²SCAN, PBEsol and LDA are each relaxed again in that functional, on its own lattice, and HSE06's are single points on the r²SCAN+rVV10 structures. Energies, gaps and charges are taken on four k-points that include Γ, after a search for lower electronic states, which also tries spin in the main method, and in the others if the gap is narrow. A gap is between the last filled and the first empty level there, a defect's included. The smooth cutoff is centred at 570 eV, or 510 eV in HSE06. The film is a bulk cell with no surfaces, whose plane is held at this strain from the same composition's stress-free polar phase (positive is tensile). It can stretch and shear out of that plane. The polar phase's long axis is a, its polar and spacer layers alternate along b, and its polar axis is c. Space groups are those of the pure oxides. The starting state was tested for a plateau by relaxing its atoms further, towards 0.001 eV/Å, and then its cell if they moved, and any fall of over 0.5 meV per formula unit was kept. The reversed states and any minimum on a route weren't tested so. Coordinations are Hoppe's effective ones, with their weighted bond lengths. The dopants' and vacancies' sites aren't searched again in the reversed state, so it can differ in energy. Uniform reversal is a climbing elastic band on which the rows of anions along c are held in step, as is the ions' net shift along a and b. The atoms are otherwise free. A barrier is its top over the starting state. That top wasn't tested for a second unstable direction, so a lower way may lie beside it. The polarisation is half the charge that a reversal moves along c, by Berry phases. Those phases, and the images' and the reversed state's energies, are at (¼, ¼, ¼). The steepest slope is the field along c at which the band's own path would run downhill throughout. Nothing is relaxed in a field, so it only estimates the intrinsic coercive field. Real films switch by nuclei and moving walls, at lower fields. The free path holds no atoms, and its barrier depends on the cell's size. It was searched with PET-MAD, on which its way between the saddles rests. The other methods have only the saddle that is highest in the main one. PET-MAD would relax an uncompensated vacancy as a charged one, so it searched with those filled, and DFT refined the summits with them empty. So a path that begins at such a vacancy wasn't looked for.", "known_errors": ["The checks against measurements give mean differences, for r²SCAN+rVV10 unless another method is named. Our marks were set beforehand. A value's is in brackets, and changes between compositions or stresses have to be within 50% of their size, with 80% going the right way.", "The polarisation by the tetragonal route, against spontaneous ones inferred from Y-doped HfO2 films: 12% off on 3 values (mark 20%). This met our marks.", "That polarisation, against √3 times the remanent one of (111) HfO2 films with Ce, Y or Zr: 2.1 times as large on 5 values (mark 20%); the changes are 46% off; 2 of 2 go the right way. This missed our marks. A remanent value counts only the part of a film that is polar and switches.", "The steepest slope of a uniform reversal's energy against its polarisation, on the route where it's least, against the coercive fields along c of (111) HfO2 films with Ce, Y or Zr: 7.7 times as large on 5 values (mark 50%). This missed our marks. Films switch by nuclei and moving walls.", "Barriers have no measured values. Other dopants weren't checked, nor the effects of vacancies or strain.", "VASP's r²SCAN+rVV10 differs by 4% on 22 barriers (of 74 meV per formula unit on average).", "In undoped crystals, on 24 barriers (of 106 meV per formula unit on average), the differences from the RPA are 5% for r²SCAN+rVV10, 7% for r²SCAN, 5% for PBEsol, 9% for LDA and 12% for HSE06.", "The free path is searched twice, the second time harder, and the lower sound one is kept. ", "Our DFT code warns that the Berry phases' mesh is coarse, but 2×2×4 k-points changed 15 polarisations by 0.3% at most.", "Another quasi-random arrangement of the dopants changed 48 uniform barriers by 11% on average, and 37 meV per formula unit at most."], "starting_state": {"r²SCAN+rVV10": {"a_b_c_A": [5.181, 4.976, 4.989], "angles_deg": [88.6, 88.6, 88.7], "volume_per_cation_site_A3": 32.13, "by_element": {"Hf": {"coordination": 6.6, "bond_A": 2.114, "bader_charge_e": 2.65}, "O": {"coordination": 3.4, "bond_A": 2.113, "bader_charge_e": -1.36}}, "mean_anion_shifts_from_fluorite_A": {"tetragonal_along_a": 0.358, "polar_along_c": 0.317, "antipolar_along_c": 0.314}, "bader_electrons_in_basins_with_no_nucleus": 0.18, "mean_stress_in_the_plane_GPa": -9.0}, "gap_eV": {"r²SCAN+rVV10": 1.68, "HSE06": 2.27}}, "uniform_reversal": {"by the tetragonal structure": {"motion": "The threefold oxygens go back through their fluorite sites, and the same layers end polar.", "barrier_meV_per_formula_unit": {"r²SCAN+rVV10": 69.4, "r²SCAN": 64.2, "PBEsol": 65.0, "LDA": 67.0, "HSE06": 54.6}, "polarisation_uC_per_cm2": {"r²SCAN+rVV10": 59.6, "r²SCAN": 57.4, "PBEsol": 59.9, "LDA": 62.5}, "steepest_slope_as_a_field_there_and_back_MV_per_cm": {"r²SCAN+rVV10": [15.8, 16.1], "r²SCAN": [14.3, 14.5], "PBEsol": [15.3, 15.1], "LDA": [16.3, 16.5]}, "reversed_state's_energy_meV_per_formula_unit": {"r²SCAN+rVV10": -1.3, "r²SCAN": -1.8, "PBEsol": -1.2, "LDA": -1.0}, "r²SCAN+rVV10": {"band": "It began as a straight one by the undistorted tetragonal structure, since a band by way of the relaxed tetragonal minimum was higher.", "polarisation_normal_to_the_film_uC_per_cm2": 35.6, "anions'_mean_travel_against_the_cations_A": 0.632, "effective_charge_of_an_anion_over_that_travel_e": -1.95, "images": {"charge_switched_uC_per_cm2": [0.0, 7.3, 15.3, 24.4, 35.5, 45.2, 57.5, 71.2, 84.2, 94.5, 103.7, 111.7, 119.2], "energy_meV_per_formula_unit": [0.0, 9.6, 33.4, 58.5, 69.7, 64.0, 53.9, 57.4, 65.1, 56.6, 32.6, 8.3, -1.3], "largest_force_left_eV_per_A": 0.07}}, "top": {"r²SCAN+rVV10": {"a_b_c_A": [5.203, 5.011, 5.032], "angles_deg": [87.7, 87.9, 88.1], "volume_per_cation_site_A3": 32.74, "by_element": {"Hf": {"coordination": 6.1, "bond_A": 2.111, "bader_charge_e": 2.65}, "O": {"coordination": 3.2, "bond_A": 2.112, "bader_charge_e": -1.37}}, "mean_anion_shifts_from_fluorite_A": {"tetragonal_along_a": 0.301, "polar_along_c": 0.12, "antipolar_along_c": 0.095}, "mean_stress_in_the_plane_GPa": -5.4}, "gap_eV": {"r²SCAN+rVV10": 1.73, "HSE06": 2.33}}}, "with the layers changing roles": {"motion": "The spacer layers turn polar as the polar ones turn into spacers. Halfway is the Pbcn structure, or the tetragonal one where the antipolar shift vanishes.", "barrier_meV_per_formula_unit": {"r²SCAN+rVV10": 69.4, "r²SCAN": 64.0, "PBEsol": 64.9, "LDA": 67.0, "HSE06": 54.2}, "polarisation_uC_per_cm2": {"r²SCAN+rVV10": 59.0, "r²SCAN": 56.8, "PBEsol": 59.3, "LDA": 62.0}, "steepest_slope_as_a_field_there_and_back_MV_per_cm": {"r²SCAN+rVV10": [15.9, 11.9], "r²SCAN": [14.2, 10.8], "PBEsol": [15.2, 11.3], "LDA": [16.7, 12.4]}, "reversed_state's_energy_meV_per_formula_unit": {"r²SCAN+rVV10": 13.0, "r²SCAN": 12.5, "PBEsol": 11.0, "LDA": 9.9}, "antipolar_shift_near_halfway_A": {"r²SCAN+rVV10": 0.01, "r²SCAN": 0.0, "PBEsol": 0.01, "LDA": 0.01}, "r²SCAN+rVV10": {"polarisation_normal_to_the_film_uC_per_cm2": 35.3, "anions'_mean_travel_against_the_cations_A": 0.605, "effective_charge_of_an_anion_over_that_travel_e": -2.02, "images": {"charge_switched_uC_per_cm2": [0.0, 10.0, 21.4, 35.8, 44.3, 53.2, 59.3, 62.3, 67.5, 75.7, 83.8, 102.3, 118.0], "energy_meV_per_formula_unit": [0.0, 16.5, 51.3, 69.7, 65.1, 56.6, 52.8, 52.2, 54.7, 61.5, 65.2, 40.1, 13.0], "largest_force_left_eV_per_A": 0.07}}, "top": {"r²SCAN+rVV10": {"a_b_c_A": [5.205, 5.013, 5.033], "angles_deg": [87.7, 87.9, 88.0], "volume_per_cation_site_A3": 32.77, "by_element": {"Hf": {"coordination": 6.1, "bond_A": 2.111, "bader_charge_e": 2.65}, "O": {"coordination": 3.2, "bond_A": 2.111, "bader_charge_e": -1.37}}, "mean_anion_shifts_from_fluorite_A": {"tetragonal_along_a": 0.303, "polar_along_c": 0.119, "antipolar_along_c": 0.095}, "mean_stress_in_the_plane_GPa": -5.2}, "gap_eV": {"r²SCAN+rVV10": 1.74, "HSE06": 2.34}}}, "across the cation planes": {"motion": "The threefold oxygens go on through a plane of cations, by the Pbcm structure. That moves charge the opposite way to the other two routes.", "barrier_meV_per_formula_unit": {"r²SCAN+rVV10": 130.8, "r²SCAN": 146.8, "PBEsol": 132.3, "LDA": 124.2, "HSE06": 158.9}, "polarisation_uC_per_cm2": {"r²SCAN+rVV10": 64.6, "r²SCAN": 66.2, "PBEsol": 64.5, "LDA": 63.9}, "steepest_slope_as_a_field_there_and_back_MV_per_cm": {"r²SCAN+rVV10": [15.0, 15.0], "r²SCAN": [16.2, 16.2], "PBEsol": [15.4, 15.4], "LDA": [15.1, 15.1]}, "reversed_state's_energy_meV_per_formula_unit": {"r²SCAN+rVV10": 0.0, "r²SCAN": 0.0, "PBEsol": 0.0, "LDA": 0.0}, "r²SCAN+rVV10": {"polarisation_normal_to_the_film_uC_per_cm2": 38.6, "anions'_mean_travel_against_the_cations_A": 0.654, "effective_charge_of_an_anion_over_that_travel_e": -2.05, "images": {"charge_switched_uC_per_cm2": [0.0, 7.2, 17.7, 31.7, 47.6, 64.5, 81.5, 97.5, 111.4, 122.0, 129.3], "energy_meV_per_formula_unit": [0.0, 8.5, 36.0, 77.5, 115.4, 130.7, 115.5, 77.7, 36.3, 8.7, 0.0], "largest_force_left_eV_per_A": 0.03}}, "top": {"r²SCAN+rVV10": {"a_b_c_A": [5.211, 4.954, 4.881], "angles_deg": [90.0, 89.5, 88.6], "volume_per_cation_site_A3": 31.49, "by_element": {"Hf": {"coordination": 6.0, "bond_A": 2.105, "bader_charge_e": 2.63}, "O": {"coordination": 3.1, "bond_A": 2.094, "bader_charge_e": -1.36}}, "mean_anion_shifts_from_fluorite_A": {"tetragonal_along_a": 0.39, "polar_along_c": 0.629, "antipolar_along_c": 0.63}, "mean_stress_in_the_plane_GPa": -5.8}, "gap_eV": {"r²SCAN+rVV10": 2.14, "HSE06": 2.73}}}}, "easiest_uniform_route": {"r²SCAN+rVV10": "by the tetragonal structure or with the layers changing roles (within 2 meV)", "r²SCAN": "with the layers changing roles or by the tetragonal structure (within 2 meV)", "PBEsol": "with the layers changing roles or by the tetragonal structure (within 2 meV)", "LDA": "by the tetragonal structure or with the layers changing roles (within 2 meV)", "HSE06": "with the layers changing roles or by the tetragonal structure (within 2 meV)"}, "lowest_free_path_found": {"search": "PET-MAD relaxed 14 paths, towards 3 reversed states. The one that was kept, by its r²SCAN+rVV10 top, began as the route across the cation planes, taken by single rows of oxygen. It has 8 high summits in PET-MAD, of which r²SCAN+rVV10 refined 4.", "barrier_meV_per_formula_unit": {"r²SCAN+rVV10": 28.5, "r²SCAN": 29.2, "PBEsol": 26.3, "LDA": 28.0, "HSE06": 27.5}, "PET-MAD": {"deepest_well_on_the_way_under_both_polar_states_meV_per_formula_unit": 19}, "r²SCAN+rVV10": {"barrier_eV_per_cell": 0.91, "barrier_over_the_lowest_uniform_one": 0.41, "rows_of_oxygen_at_the_top": {"under a fifth of the way": 0, "on their way": 4, "over four fifths of the way": 4}}, "top": {"r²SCAN+rVV10": {"a_b_c_A": [5.153, 5.007, 5.027], "angles_deg": [87.8, 88.6, 88.7], "volume_per_cation_site_A3": 32.38, "by_element": {"Hf": {"coordination": 6.4, "bond_A": 2.115, "bader_charge_e": 2.64}, "O": {"coordination": 3.4, "bond_A": 2.112, "bader_charge_e": -1.36}}, "mean_anion_shifts_from_fluorite_A": {"tetragonal_along_a": 0.325, "polar_along_c": 0.863, "antipolar_along_c": 0.856}, "mean_stress_in_the_plane_GPa": -6.0}, "gap_eV": {"r²SCAN+rVV10": 1.72, "HSE06": 2.31}}}, "changes": {"from": "HfO2 with uncompensated vacancies on 3.12% of the O sites, as a (111) film at 0% biaxial strain", "the barrier to uniform reversal by the tetragonal structure, in meV per formula unit": {"r²SCAN+rVV10": -12.8, "r²SCAN": -18.2, "PBEsol": -13.2, "LDA": -9.4, "HSE06": -21.4, "methods_agree_on_the_sign": "yes"}, "the barrier to uniform reversal with the layers changing roles, in meV per formula unit": "Not compared, as the two cases' bands pass by different structures halfway.", "the barrier to uniform reversal across the cation planes, in meV per formula unit": {"r²SCAN+rVV10": -22.6, "r²SCAN": -21.5, "PBEsol": -20.8, "LDA": -23.2, "HSE06": -24.6, "methods_agree_on_the_sign": "yes"}, "the barrier on the lowest free path found, in meV per formula unit": {"r²SCAN+rVV10": -25.1, "r²SCAN": -24.6, "PBEsol": -23.4, "LDA": -24.6, "HSE06": -24.6, "methods_agree_on_the_sign": "yes"}, "the polarisation that reverses by the tetragonal structure, in μC/cm²": {"r²SCAN+rVV10": 4.3, "r²SCAN": 4.2, "PBEsol": 4.1, "LDA": 4.2, "methods_agree_on_the_sign": "yes"}, "the polarisation that reverses across the cation planes, in μC/cm²": {"r²SCAN+rVV10": -2.3, "r²SCAN": -2.0, "PBEsol": -1.9, "LDA": -2.0, "methods_agree_on_the_sign": "yes"}}, "r²SCAN+rVV10_structure_at_the_top_by_the_tetragonal_structure": {"cell_A": [[10.403, 0.19, 0.212], [0.152, 10.02, 0.212], [0.152, 0.19, 10.06]], "fractional_positions": {"Hf": "0.0038 0.9992 0.0102; 0.0070 0.9986 0.5090; 0.9907 0.2462 0.2613; 0.9906 0.2439 0.7587; 0.0057 0.4994 0.0094; 0.0057 0.4990 0.5119; 0.9936 0.7455 0.2601; 0.9915 0.7445 0.7576; 0.2427 0.0120 0.2577; 0.2469 0.0069 0.7652; 0.2524 0.2492 0.0219; 0.2639 0.2498 0.5149; 0.2466 0.5074 0.2667; 0.2446 0.5071 0.7644; 0.2596 0.7520 0.0141; 0.2601 0.7523 0.5167; 0.4990 0.0008 0.0162; 0.5082 0.9986 0.5103; 0.4888 0.2382 0.2528; 0.4909 0.2437 0.7620; 0.5045 0.4971 0.0112; 0.5069 0.4981 0.5103; 0.4923 0.7444 0.2590; 0.4920 0.7424 0.7593; 0.7455 0.0084 0.2650; 0.7443 0.0059 0.7679; 0.7583 0.2534 0.0184; 0.7567 0.2496 0.5180; 0.7459 0.5095 0.2657; 0.7461 0.5060 0.7663; 0.7592 0.7522 0.0176; 0.7580 0.7508 0.5189", "O": "0.1035 0.1298 0.3822; 0.1451 0.1350 0.6405; 0.1013 0.1418 0.9002; 0.0955 0.3779 0.1525; 0.1615 0.3864 0.4094; 0.0897 0.3905 0.6629; 0.1614 0.3945 0.9109; 0.1457 0.6341 0.1412; 0.1029 0.6309 0.3894; 0.1441 0.6344 0.6396; 0.1021 0.6381 0.8918; 0.0932 0.8953 0.1609; 0.1627 0.8874 0.4069; 0.0925 0.8888 0.6582; 0.1596 0.8916 0.9083; 0.3534 0.1158 0.3841; 0.3967 0.1161 0.6407; 0.3487 0.1158 0.8974; 0.3406 0.3598 0.1613; 0.4152 0.3589 0.4099; 0.3385 0.3611 0.6599; 0.4110 0.3611 0.9103; 0.3952 0.6190 0.1406; 0.3519 0.6162 0.3909; 0.3966 0.6160 0.6410; 0.3510 0.6181 0.8909; 0.3452 0.8733 0.1510; 0.4176 0.8572 0.4122; 0.3402 0.8631 0.6592; 0.4119 0.8622 0.9058; 0.6420 0.1326 0.1396; 0.6030 0.1361 0.3905; 0.6442 0.1300 0.6410; 0.5994 0.1312 0.8916; 0.5925 0.3860 0.1584; 0.6651 0.3933 0.4116; 0.5911 0.3840 0.6584; 0.6592 0.3865 0.9074; 0.6446 0.6341 0.1406; 0.6029 0.6360 0.3907; 0.6449 0.6296 0.6403; 0.6021 0.6313 0.8909; 0.5930 0.8885 0.1612; 0.6649 0.8917 0.4095; 0.5933 0.8836 0.6567; 0.6591 0.8879 0.9105; 0.9001 0.1213 0.1400; 0.8517 0.1180 0.3907; 0.8969 0.1161 0.6402; 0.8500 0.1191 0.8912; 0.8415 0.3673 0.1567; 0.9136 0.3619 0.4096; 0.8396 0.3617 0.6586; 0.9107 0.3641 0.9067; 0.8982 0.6199 0.1408; 0.8523 0.6196 0.3902; 0.8957 0.6169 0.6405; 0.8513 0.6184 0.8910; 0.8431 0.8667 0.1573; 0.9143 0.8608 0.4104; 0.8398 0.8623 0.6601; 0.9116 0.8625 0.9072"}}, "run_times": ["tighter r²SCAN+rVV10 relaxations of the phases in our DFT code, 6 runs (94 atoms): 63 to 177 s each on 8 vCPUs (AMD EPYC, Intel Xeon).", "one route's r²SCAN+rVV10 relaxations and elastic bands in our DFT code, with starts and steps from PET-MAD, 4 runs (94 atoms): 2,064 to 6,220 s each on 8 vCPUs (Intel Xeon).", "a search for paths with PET-MAD, and its r²SCAN+rVV10 saddles in our DFT code, 2 runs (94 atoms): 3,441 to 4,384 s each on 16 vCPUs (Intel Xeon).", "r²SCAN+rVV10 single points in our DFT code, with a search for lower electronic states and Bader charges (94 atoms): 7,322 s on 8 vCPUs (Intel Xeon).", "the phases, bands and saddle relaxed again in r²SCAN, in our DFT code, with steps from PET-MAD (94 atoms): 7,756 s on 8 vCPUs (Intel Xeon).", "tighter r²SCAN relaxations of the phases in our DFT code (94 atoms): 466 s on 8 vCPUs (Intel Xeon).", "r²SCAN single points in our DFT code, with a search for lower electronic states (94 atoms): 1,518 s on 8 vCPUs (Intel Xeon).", "the phases, bands and saddle relaxed again in PBEsol, in our DFT code, with steps from PET-MAD (94 atoms): 1,656 s on 8 vCPUs (Intel Xeon).", "tighter PBEsol relaxations of the phases in our DFT code (94 atoms): 249 s on 8 vCPUs (Intel Xeon).", "PBEsol single points in our DFT code, with a search for lower electronic states (94 atoms): 262 s on 8 vCPUs (Intel Xeon).", "the phases, bands and saddle relaxed again in LDA, in our DFT code, with steps from PET-MAD (94 atoms): 2,231 s on 8 vCPUs (AMD EPYC).", "tighter LDA relaxations of the phases in our DFT code (94 atoms): 364 s on 8 vCPUs (AMD EPYC).", "LDA single points in our DFT code, with a search for lower electronic states (94 atoms): 595 s on 8 vCPUs (Intel Xeon).", "HSE06 single points in our DFT code, with a search for lower electronic states (94 atoms): 12,105 s on 16 vCPUs (Intel Xeon Platinum 8488C).", "r²SCAN+rVV10 single points in our DFT code, with a search for lower electronic states and Berry phases (94 atoms): 10,568 s on 8 vCPUs (Intel Xeon).", "r²SCAN single points in our DFT code, with a search for lower electronic states and Berry phases (94 atoms): 1,774 s on 8 vCPUs (AMD EPYC).", "PBEsol single points in our DFT code, with a search for lower electronic states and Berry phases (94 atoms): 1,123 s on 8 vCPUs (Intel Xeon).", "LDA single points in our DFT code, with a search for lower electronic states and Berry phases (94 atoms): 597 s on 8 vCPUs (Intel Xeon)."]}